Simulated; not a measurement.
{"series": "Au through openings in monolayer 1T-ZrS₂", "what_changes": "the opening", "about": "These values are gathered from the members' own records, and the series may have further members that aren't given here. A pair of members is compared in the methods that have both. The methods disagree on it if two put it in opposite orders, each by more than any stated margin, and it's otherwise too close to tell if one is within that margin. Signs are counted likewise. A percentage is null where the mean size is within the margin. Agreement between methods doesn't show that they're right.", "quantities": [{"quantity": "the barrier for one neutral atom to pass through, from where it lands on the upper face (0 where it falls into the opening; a low one can hide a deep trap, as it leaves out the energy to get away), in eV", "methods_and_checks": ["Plane-wave PAW DFT in our DFT code, on a neutral, free-standing sheet. r²SCAN+rVV10 (in TaS₂ and NbS₂, rev-vdW-DF2) relaxed the minima and paths, which the learned potential PET-MAD-S 1.6 proposed, and the other functionals are single points at its structures. The barriers are unchecked, as we found no measured one for a metal's passage through a known opening. Against related measurements, mostly on supported sheets or bulk crystals, r²SCAN+rVV10 missed two of our marks. Taking a top under the free atom's energy plus 0.3 eV as passable, it gave 4 of 5 reported outcomes (3 of them inferred with DFT's help), but not the only one that was blocked, Au at bilayer silica. For K on graphene it gave a binding 46% (0.46 eV) stronger, and a height just over 7% lower, than those on graphite, against marks of 25% and 7%. It met our marks on 6 bond lengths in graphene's holes (1.2% off on average; 4 are EXAFS fits of N-doped carbon powders) and on adatoms' sites and magnetism (5 of 6 right, but not Co's site). The search can miss a lower path or minimum. A second one, with other random starts and twice the effort, moved 5 of 58 random cases' barriers by over 0.1 eV: one down by 0.4 eV (53%), and four up by 8 to 14%. Another learned potential led DFT to a barrier over 0.1 eV lower in 2 of 27 (by 4 to 5%), and to such a deeper minimum in 1 of 28 (by 7% of its binding). Cells about twice as large moved 10 barriers by 0.05 eV on average (1.5% of their mean, but 45% of the smallest), and their binding energies by up to 7%, though the cases that depend most on the k-mesh weren't among them. In 4 cases VASP, on the same structures, differed by up to 0.02 eV in the barrier (at most 8%) and up to 0.13 eV in the binding energy (29% of that one)."], "members": [{"member": "no defect", "r²SCAN+rVV10": 2.18, "HSE06+rVV10": 2.08, "rev-vdW-DF2": 2.05, "RPBE": 2.16}, {"member": "one S vacancy in the upper face", "r²SCAN+rVV10": 2.78, "HSE06+rVV10": 2.71, "rev-vdW-DF2": 2.72, "RPBE": 2.91}, {"member": "two S vacancies, one in each face and as close as they can be", "note": "In r²SCAN+rVV10 the opening holds the atom 2.8 eV more tightly than the perfect sheet does, so getting away costs more than passing. ", "r²SCAN+rVV10": 1.27, "HSE06+rVV10": 1.17, "rev-vdW-DF2": 1.24, "RPBE": 1.41}], "agreement": {"margin": 0.1, "all methods": {"on_each_member's_sign": {"agree": 3, "disagree": 0}, "on_each_pair's_order": {"agree": 3, "disagree": 0}}, "HSE06+rVV10 against r²SCAN+rVV10": {"on_each_member's_sign": {"agree": 3, "disagree": 0}, "on_each_pair's_order": {"agree": 3, "disagree": 0}, "mean_difference": -0.09, "mean_absolute_difference_as_percent_of_the_mean_size": 4.3, "mean_absolute_difference_in_changes_between_members_as_percent_of_their_mean_size": 2.0}, "rev-vdW-DF2 against r²SCAN+rVV10": {"on_each_member's_sign": {"agree": 3, "disagree": 0}, "on_each_pair's_order": {"agree": 3, "disagree": 0}, "mean_difference": -0.0733, "mean_absolute_difference_as_percent_of_the_mean_size": 3.5, "mean_absolute_difference_in_changes_between_members_as_percent_of_their_mean_size": 6.6}, "RPBE against r²SCAN+rVV10": {"on_each_member's_sign": {"agree": 3, "disagree": 0}, "on_each_pair's_order": {"agree": 3, "disagree": 0}, "mean_difference": 0.0833, "mean_absolute_difference_as_percent_of_the_mean_size": 4.7, "mean_absolute_difference_in_changes_between_members_as_percent_of_their_mean_size": 10.6}}}, {"quantity": "the atom's binding energy in the deepest minimum that was found at the opening with the sheet's atoms in their places, from the free atom (positive where it binds), in eV", "methods_and_checks": ["Plane-wave PAW DFT in our DFT code, on a neutral, free-standing sheet. r²SCAN+rVV10 (in TaS₂ and NbS₂, rev-vdW-DF2) relaxed the minima and paths, which the learned potential PET-MAD-S 1.6 proposed, and the other functionals are single points at its structures. The barriers are unchecked, as we found no measured one for a metal's passage through a known opening. Against related measurements, mostly on supported sheets or bulk crystals, r²SCAN+rVV10 missed two of our marks. Taking a top under the free atom's energy plus 0.3 eV as passable, it gave 4 of 5 reported outcomes (3 of them inferred with DFT's help), but not the only one that was blocked, Au at bilayer silica. For K on graphene it gave a binding 46% (0.46 eV) stronger, and a height just over 7% lower, than those on graphite, against marks of 25% and 7%. It met our marks on 6 bond lengths in graphene's holes (1.2% off on average; 4 are EXAFS fits of N-doped carbon powders) and on adatoms' sites and magnetism (5 of 6 right, but not Co's site). The search can miss a lower path or minimum. A second one, with other random starts and twice the effort, moved 5 of 58 random cases' barriers by over 0.1 eV: one down by 0.4 eV (53%), and four up by 8 to 14%. Another learned potential led DFT to a barrier over 0.1 eV lower in 2 of 27 (by 4 to 5%), and to such a deeper minimum in 1 of 28 (by 7% of its binding). Cells about twice as large moved 10 barriers by 0.05 eV on average (1.5% of their mean, but 45% of the smallest), and their binding energies by up to 7%, though the cases that depend most on the k-mesh weren't among them. In 4 cases VASP, on the same structures, differed by up to 0.02 eV in the barrier (at most 8%) and up to 0.13 eV in the binding energy (29% of that one)."], "members": [{"member": "no defect", "r²SCAN+rVV10": 1.66, "HSE06+rVV10": 1.49, "rev-vdW-DF2": 1.52, "RPBE": 0.68}, {"member": "one S vacancy in the upper face", "r²SCAN+rVV10": 4.35, "HSE06+rVV10": 4.11, "rev-vdW-DF2": 3.93, "RPBE": 2.97}, {"member": "two S vacancies, one in each face and as close as they can be", "r²SCAN+rVV10": 4.42, "HSE06+rVV10": 4.11, "rev-vdW-DF2": 4.14, "RPBE": 3.21}], "agreement": {"margin": 0.1, "all methods": {"on_each_member's_sign": {"agree": 3, "disagree": 0}, "on_each_pair's_order": {"agree": 2, "disagree": 0, "too_close_to_tell": 1}}, "HSE06+rVV10 against r²SCAN+rVV10": {"on_each_member's_sign": {"agree": 3, "disagree": 0}, "on_each_pair's_order": {"agree": 2, "disagree": 0, "too_close_to_tell": 1}, "mean_difference": -0.24, "mean_absolute_difference_as_percent_of_the_mean_size": 6.9, "mean_absolute_difference_in_changes_between_members_as_percent_of_their_mean_size": 5.1}, "rev-vdW-DF2 against r²SCAN+rVV10": {"on_each_member's_sign": {"agree": 3, "disagree": 0}, "on_each_pair's_order": {"agree": 2, "disagree": 0, "too_close_to_tell": 1}, "mean_difference": -0.28, "mean_absolute_difference_as_percent_of_the_mean_size": 8.1, "mean_absolute_difference_in_changes_between_members_as_percent_of_their_mean_size": 10.1}, "RPBE against r²SCAN+rVV10": {"on_each_member's_sign": {"agree": 3, "disagree": 0}, "on_each_pair's_order": {"agree": 2, "disagree": 0, "too_close_to_tell": 1}, "mean_difference": -1.19, "mean_absolute_difference_as_percent_of_the_mean_size": 34.2, "mean_absolute_difference_in_changes_between_members_as_percent_of_their_mean_size": 14.5}}}]}